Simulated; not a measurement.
{"formula": "SrCaB12", "space_group": "P4/mmm", "property": "electric field gradients and quadrupole couplings", "method": {"name": "r²SCAN", "program": "dft", "known_error": "In our tests on 74 crystals, 83 quadrupole couplings of various elements lay typically 10% from the measured ones, and within 25% four times in five, though small ones can be far off."}, "notes": ["The gradients are for atoms at rest. Vzz is the tensor's principal value of largest size. A coupling is the size of eQVzz/h, for the isotope's tabulated quadrupole moment Q (Stone, IAEA, INDC(NDS)-0833, 2021). A site's number counts its element's sites in the structure's order."], "caution": "Some of these results are doubtful; see the notes after them.", "values": {"sites": {"Sr": {"Vzz_1e21_V_per_m2": 0.05, "asymmetry": 0.0, "isotope": "87Sr", "quadrupole_coupling_size_MHz": 0.392, "highest_NQR_line_MHz": 0.065}, "Ca": {"Vzz_1e21_V_per_m2": -0.03}, "B1": {"Vzz_1e21_V_per_m2": -1.07, "asymmetry": 0.0, "Vzz_axis": "along c (towards a neighbouring B)", "isotope": "11B", "quadrupole_coupling_size_MHz": 1.05, "highest_NQR_line_MHz": 0.525}, "B2": {"Vzz_1e21_V_per_m2": -1.26, "asymmetry": 0.0, "Vzz_axis": "along c (towards a neighbouring B)", "isotope": "11B", "quadrupole_coupling_size_MHz": 1.23, "highest_NQR_line_MHz": 0.617}, "B3": {"Vzz_1e21_V_per_m2": -1.16, "asymmetry": 0.0, "Vzz_axis": "at right angles to c (towards a neighbouring B)", "isotope": "11B", "quadrupole_coupling_size_MHz": 1.14, "highest_NQR_line_MHz": 0.572}}}, "structure": {"cell": {"a": 4.163, "c": 8.326}, "sites": [["Sr", "1a", 0, 0, 0], ["Ca", "1b", 0, 0, 0.5], ["B", "2h", 0.5, 0.5, 0.1024], ["B", "2h", 0.5, 0.5, 0.3997], ["B", "8t", 0.2027, 0.5, 0.252]], "relaxed_in": "r²SCAN", "starting_structure": "a calculated one, made by putting other elements into a structure from the Materials Project or the Crystallography Open Database and relaxing it with the learned potential PET-OMat"}, "ground_state": {"method": "r²SCAN", "program": "dft", "energy_above_hull_meV_per_atom": 0, "magnetic_order": "none"}, "notes_on_the_results": {"notes": ["By Löwdin's projections, B1's p orbital along the axis of Vzz holds 0.91 electrons, and the two across it 0.77 each on average; B2's p orbital along the axis of Vzz holds 0.94 electrons, and the two across it 0.78 each on average; B3's p orbital along the axis of Vzz holds 0.93 electrons, and the two across it 0.78 each on average. These counts move charge from anions to cations, so they compare only between sites with like neighbours, and to about 0.03 electron. In our tests an imbalance of under 0.2 electron followed the gradient poorly.", "At Sr and Ca, a coarser mesh of k-points may change the gradient by up to a quarter, or by 0.04 × 10²¹ V/m² where it is small.", "At Ca the asymmetry comes out as 0.00, and 43Ca's coupling and highest NQR line as 0.031 and 0.007 MHz. Only Vzz is given as a value, and it shows only that the gradient is near zero, since in a metal so small a one may be mostly the k-mesh's noise.", "The remaining notes are on the crystal's structure and ground state.", "The ground state's bands, in r²SCAN, touch or overlap only slightly, and that functional can close a real gap."]}, "run_times": {"this_property": ["r²SCAN single point with electric field gradients (14 atoms, 1,280 k-points): 5 s on 16 vCPUs (AMD EPYC).", "r²SCAN single point with electric field gradients (14 atoms, 576 k-points): 9 s on 4 vCPUs (AMD EPYC).", "r²SCAN single point (14 atoms, 576 k-points): 12 s on 4 vCPUs (AMD EPYC).", "Together these used 2.7 vCPU-minutes."]}}